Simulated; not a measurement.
{"formula": "HgSe", "space_group": "P6_3mc", "property": "surface energy and work function", "of": {"face": "(1 0 -1 0)", "termination": "HgSe, with HgSe at 1.25 Å beneath it as cut"}, "method": {"name": "r²SCAN+rVV10 on a slab", "program": "dft", "known_error": "In our r²SCAN tests, work functions were 0.2 eV too low on average and up to 0.7 (37 faces of 16 crystals), and five elements' mean surface energies within 21% of measurement; compounds' are untested."}, "notes": ["The surface stress is rough: in our test on one face of a metal, it went from 0.8 to 1.9 N/m with the mesh and the thickness.", "The cut breaks 6.5 Hg–Se (2.66 Å) bonds per nm², for the two new faces together.", "The slab is bare and stoichiometric. A learned potential (PET-OMat) chose its cut and starting positions, from which r²SCAN+rVV10 relaxed it. A reconstruction may have been missed, and no other thickness was tried.", "The values leave out spin–orbit coupling."], "caution": "Some of these results are doubtful; see the notes after them.", "values": {"surface_energy_J_per_m2": 0.27, "work_function_eV": null, "tensile_surface_stress_averaged_over_directions_N_per_m": 0.4, "outer_atoms_move_out_from_slab_middle_A": {"Hg": -0.67, "Se": 0.25}}, "structure": {"cell": {"a": 4.343, "c": 7.109}, "sites": [["Hg", "2b", "1/3", "2/3", 0], ["Se", "2b", "1/3", "2/3", 0.3753]], "relaxed_in": "r²SCAN+rVV10", "starting_structure": "a calculated one from the Open Quantum Materials Database", "slab": {"atoms": 16, "thickness_A": 15.0, "surface_cell": {"a": 4.34, "b": 7.11, "gamma": 90.0}}}, "ground_state": {"method": "r²SCAN+rVV10", "program": "dft", "energy_above_hull_meV_per_atom": 29, "magnetic_order": "none"}, "notes_on_the_results": {"notes": ["The crystal has next to no gap, but the slab has one of 0.32 eV, and its Fermi level is taken at the middle of that. So its levels are unreliable, and aren't given as values.", "The atoms of so soft a crystal can stay where the learned potential left them, with forces under the limit, so the outer atoms' moves are unsure.", "The remaining notes are on the crystal's structure and ground state.", "The crystal lies 29 meV per atom above another structure of this formula, one from the Materials Project in space group P3_221.", "The ground state's bands, in r²SCAN+rVV10, touch or overlap only slightly, and that functional can close a real gap."]}, "run_times": {"this_property": ["The learned potential PET-OMat, first guess at the structure, which DFT may not use (4 atoms): 7 s on 4 vCPUs (AMD EPYC).", "The learned potential PET-OMat, screening and relaxations of candidate slabs, 3 runs (at most 112 atoms): from 24 s (1 face) to 2.3 min (12 faces) on 16 vCPUs (AMD EPYC), summing to 3.4 min.", "r²SCAN+rVV10 relaxation in a fixed cell, 4 runs (cell with vacuum): from 27 s (16 atoms, 54 k-points, 6 steps) to 1.9 min (32 atoms, 24 k-points, 6 steps) on 16 vCPUs (AMD EPYC), summing to 4.8 min.", "r²SCAN+rVV10 single point, 5 runs: from 40 s (4 atoms, 1,840 k-points) to 1.8 min (16 atoms, 104 k-points, cell with vacuum) on 16 vCPUs, summing to 5.2 min.", "r²SCAN+rVV10 single point, 2 runs (4 atoms): 2.0 min (1,872 k-points) and 3.2 min (1,920 k-points) on 4 vCPUs (Intel Xeon).", "r²SCAN+rVV10 single point with band energies, 4 runs (cell with vacuum): from 69 s (16 atoms, 104 k-points, bands at 26 k-points) to 2.5 min (28 atoms, 64 k-points, bands at 16 k-points) on 16 vCPUs, summing to 6.9 min.", "Together these used 5.8 vCPU-hours.", "These runs were for 4 cuts of its faces together."]}}